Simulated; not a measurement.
{"formula": "Ag7TaS6", "space_group": "Pc", "property": "vacancy", "of": {"defect": "S vacancy", "charge": 0}, "method": {"name": "r²SCAN supercell, relaxed in a fixed cell", "program": "dft", "known_error": "In 25 pure metals the vacancy's energy was 0.3 eV from the measured one on average and up to 1.1 eV off, and five vacancies other than O's in compounds with a gap were 0.2 to 1.1 eV too low; no alloy or metallic compound was checked, and of magnetic compounds only two oxides, whose O vacancies were 0.3 and 0.9 eV too high."}, "notes": ["Only the neutral defect was calculated, though in a crystal with a gap a charged one may cost less.", "An element's sites are numbered in the order in which the structure lists them.", "The values leave out spin–orbit coupling.", "The remaining notes are on the crystal's structure and ground state.", "r²SCAN puts Cu's and Ag's filled d levels too high, so such a compound's gap is typically 0.6 to 1.1 eV too narrow, and can close."], "caution": "The crystal's structure or ground state is in some doubt; see the notes after the results.", "values": {"formation_energy_with_its_atom_put_in_its_element_eV": null, "element_as": null, "change_of_net_moment_muB": null}, "structure": {"cell": {"a": 7.75, "b": 7.264, "c": 13.249, "beta": 126.58}, "sites": [["Ag", "2a", 0, 0.0147, 0], ["Ag", "2a", 0.0302, 0.4277, 0.9606], ["Ag", "2a", 0.2802, 0.4695, 0.7588], ["Ag", "2a", 0.4436, 0.1406, 0.9361], ["Ag", "2a", 0.6183, 0.2134, 0.7972], ["Ag", "2a", 0.8293, 0.344, 0.5662], ["Ag", "2a", 0.9599, 0.0347, 0.1987], ["Ta", "2a", 0.5727, 0.2479, 0.2615], ["S", "2a", 0.4624, 0.2341, 0.3892], ["S", "2a", 0.4212, 0.0115, 0.1198], ["S", "2a", 0.443, 0.4931, 0.6381], ["S", "2a", 0.8188, 0.273, 0.0325], ["S", "2a", 0.9391, 0.2471, 0.3629], ["S", "2a", 1.0669, 0.2691, 0.7964]], "relaxed_in": "r²SCAN", "starting_structure": "a measured one from the Crystallography Open Database"}, "ground_state": {"method": "r²SCAN", "program": "dft", "energy_above_hull_meV_per_atom": 8, "magnetic_order": "none"}, "notes_on_the_results": {"notes": ["Its energy isn't settled. Of the 54 atoms over 5.3 Å away, it moves 2 by more than the 0.5 Å that is allowed. The largest such move is Ag's 0.83 Å, so the supercell may be too small for it, or the crystal unstable. In a supercell of 84 atoms that repeats every 10.6 Å, the calculation gave 1.21 eV for the vacancy on S4, against orthorhombic S₈ (space group Fddd). A lone vacancy's energy in this crystal may be very different, so nothing here counts as a value. A learned potential (PET-OMat) gave DFT its first guess.", "The remaining notes are on the crystal's structure and ground state.", "The crystal's relaxation moved far from the starting structure.", "Learned potentials relaxed some other structures of this formula and put them higher, and DFT didn't calculate them, so one may still be lower."]}, "run_times": {"this_property": ["The learned potential PET-OMat, relaxations of a supercell with a vacancy (83 atoms, 6 defect positions): 3.5 min on 16 vCPUs (AMD EPYC).", "r²SCAN relaxation in a fixed cell, 15 runs (4 k-points): from 51 s (83 atoms, 8 steps) to 4.0 min (83 atoms, 27 steps) on 16 vCPUs (AMD EPYC), summing to 27 min.", "r²SCAN single point, 39 runs: from 24 s (83 atoms, 4 k-points) to 75 s (83 atoms, 4 k-points, spin-polarised) on 16 vCPUs (AMD EPYC), summing to 33 min.", "r²SCAN single point (28 atoms, 12 k-points): 28 s on 4 vCPUs (AMD EPYC).", "Together these used 17 vCPU-hours.", "Its runs, timed or not, include those on the perfect crystal, but not any shared ones behind its element's energy."]}}